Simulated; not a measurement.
{"formula": "AgPO3", "space_group": "P2_1/c", "property": "relaxed structure and formation energy", "method": {"name": "r²SCAN", "program": "dft", "known_error": "On oxides and halides in our tests, it missed measured formation enthalpies by 0.07 eV per atom and volumes by 1% on average. Its competing phases and elements may have used any of our builds. Put on one zero, their energies agreed within 0.13 meV per atom in nine of ten, but about one magnetic run in fifty ended in another state."}, "notes": ["The hull is built from a list of measured and predicted phases of these elements, in the same method. Most of those were relaxed by a learned potential and then loosely by DFT, which in a few left the potential's cell as it was.", "In our tests the cohesive energies of 22 transition metals missed by 0.4 eV per atom on average, and a compound carries its elements' errors in proportion.", "A label such as O1 counts that element's sites, in the structure's order.", "A crystal with this formula and space group has been made, but this one began from another, predicted structure, and needn't have the same arrangement of atoms.", "The formation energy is relative to fcc Ag, black P (measured enthalpies usually start from red P or else from white P, which lies higher) and O₂ molecules.", "r²SCAN puts Cu's and Ag's filled d levels too high, so such a compound's gap is typically 0.8 to 1.5 eV too narrow, and can close."], "caution": "Some of these results are doubtful; see the notes after them.", "values": {"formation_energy_eV_per_atom": -1.694, "energy_above_hull_meV_per_atom": 14, "cohesive_energy_eV_per_atom": 4.65, "band_gap_eV": 2.56, "gap_is_direct": false, "least_direct_gap_eV": 2.86, "density_g_per_cm3": 4.69, "volume_Å3_per_atom": 13.22, "magnetic_order": "none", "dimensions_of_bonding": 3, "is_polar": false, "nearest_neighbours_Å": {"P–O": 1.49, "Ag–O": 2.24}, "neighbours": {"Ag": "4 O (2 at 2.24 to 2.27 and 2 at 2.56 to 2.84 Å, the nearest two 161° apart) [AgO₄, with angles of 74 to 161°; 2 more O at 3.16 Å]", "P": "4 O at 1.49 to 1.61 Å", "O1": "1 P at 1.50 Å and 2 Ag at 2.27 and 2.84 Å", "O2": "1 P at 1.49 Å and 2 Ag at 2.24 and 2.56 Å", "O3": "2 P at 1.60 and 1.61 Å (132° apart)"}, "shortest_distances_of_other_pairs_Å": {"Ag–P": 3.05, "Ag–Ag": 3.27}, "lowest_mixture_of_other_formulas": [{"formula": "Ag2P3O9", "space_group": "P6_3/mcm", "share_of_atoms": 0.933, "formation_energy_eV_per_atom": -1.764, "structure_is_from": "Alexandria"}, {"formula": "Ag", "share_of_atoms": 0.067}], "energy_above_that_mixture_meV_per_atom": -47}, "measured": ["Measured: volume 13.11 Å³/atom (diffraction)."], "structure": {"cell": {"a": 5.826, "b": 4.278, "c": 11.271, "beta": 109.72}, "sites": [["Ag", "4e", 0.1685, 0.1391, 0.4221], ["P", "4e", 0.3563, 0.6277, 0.6709], ["O", "4e", 0.1174, 0.0072, 0.1679], ["O", "4e", 0.3841, 0.7743, 0.5564], ["O", "4e", 0.4335, 0.6309, 0.2868]], "relaxed_in": "r²SCAN", "before_relaxation": {"source": "a calculated one from the Materials Project", "space_group": "P2_1/c", "cell": {"a": 5.873, "b": 4.05, "c": 11.965, "beta": 111.53}, "sites": [["Ag", "4e", 0.1819, 0.1404, 0.4095], ["P", "4e", 0.3453, 0.5118, 0.671], ["O", "4e", 0.1131, 0.1495, 0.1703], ["O", "4e", 0.3539, 0.6808, 0.5609], ["O", "4e", 0.4251, 0.7428, 0.2871]]}}, "notes_on_the_results": {"notes": ["DFT reaches this structure both by itself and after a learned potential has taken the relaxation's first steps. No distortion of lower symmetry was looked for, except any that an order of spins or orbitals brings, so the crystal may be unstable against one.", "The crystal's relaxation moved far from the starting structure.", "Through its 4 O, Ag shares an edge with 1 Ag, and corners with 2 Ag (Ag–O–Ag 114°) and 4 P. Through its 4 O, P shares corners with 4 Ag and 2 P (P–O–P 132°).", "The crystal lies 14 meV per atom above another structure of this formula, a measured one (COD 2229539) in space group P2_1/c too but with its atoms arranged differently. That structure has a formation energy of −1.708 eV per atom and 13.2 Å³ per atom, and is listed with 40 atoms in its primitive cell. On its own mesh of k-points, that structure's gap is 2.5 eV in r²SCAN.", "No moments survive from a start with parallel spins.", "The band gap is indirect, from the zone-boundary point k = (0.5, 0, 0) to Γ. The least direct gap lies at Γ. Here k is in the reciprocal axes of the conventional cell."]}, "run_times": {"relaxation_and_ground_state": ["The learned potential PET-MAD, first guess at the structure, which DFT may not use (20 atoms): 12 s on 4 vCPUs (Intel Xeon).", "r²SCAN single point, 2 runs (20 atoms, 36 k-points, spin-polarised): 20 to 21 s each on 4 vCPUs (AMD EPYC).", "r²SCAN relaxation, 4 runs (20 atoms): from 5 s (24 k-points, 5 steps) to 15 s (36 k-points, 11 steps) on 16 vCPUs, summing to 41 s.", "r²SCAN single point with band energies (20 atoms, 36 k-points, bands at 103 k-points): 13 s on 16 vCPUs (AMD EPYC).", "r²SCAN single point with band energies (20 atoms, 36 k-points, bands at 21 k-points): 14 s on 4 vCPUs (AMD EPYC).", "Together these used 19 vCPU-minutes."]}}